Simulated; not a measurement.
{"formula": "Ca3Ni7Cu2", "space_group": "R-3m", "property": "magnetic ground state among collinear orders", "method": {"name": "r²SCAN", "program": "dft", "known_error": "On metals of V to Ni other than oxides and halides in our tests, it told rightly whether a magnet has a net moment or is an antiferromagnet in 82 of 96, made strong magnets' net moments 14% too large on average, and gave moments to 13 of 22 that have no magnetic order. Its competing phases and elements may have used any of our builds. Put on one zero, their energies agreed within 0.13 meV per atom in nine of ten, but about one magnetic run in fifty ended in another state."}, "notes": ["The moments are spins alone, and a site's is that within a sphere whose radius is about 0.4 of its atom's shortest bond.", "A label such as Ni1 counts that element's sites, in the structure's order.", "Moments that are too large can reverse the polarisation's sign, as they do in iron.", "In our tests r²SCAN made most magnetic metals' net moments too large, a few by over half. A weak moment can be several times too large, and even a large one may not be real."], "caution": "Some of these results are doubtful; see the notes after them.", "structure": {"cell": {"a": 4.978, "c": 24.117}, "sites": [["Ca", "3a", 0, 0, 0], ["Ca", "6c", 0, 0, 0.1404], ["Ni", "3b", 0, 0, 0.5], ["Ni", "18h", 0.166, 0.834, 0.4157], ["Cu", "6c", 0, 0, 0.3329]], "relaxed_in": "r²SCAN", "starting_structure": "a calculated one from the Open Quantum Materials Database"}, "values": {"magnetic_order": "ferromagnetic", "kind_of_order_is_decided_in_this_method": false, "net_moment_μB_per_formula_unit": 1.45, "magnetisation_T": 0.098, "site_moments_μB": {"Ni1": 0.34, "Ni2": 0.25}, "spin_polarisation_at_fermi_level_percent": -35, "list_of_orders": [{"order": "parallel spins", "energy_meV_per_magnetic_atom": 0}, {"order": "spins opposed in all of the Ni2–Ni2 pairs at 3.98 Å", "energy_meV_per_magnetic_atom": 1.0}, {"order": "no moments", "energy_meV_per_magnetic_atom": 5.1}]}, "ground_state": {"method": "r²SCAN", "program": "dft", "energy_above_hull_meV_per_atom": 0}, "notes_on_the_results": {"notes": ["By their coarse meshes of k-points, the list's energies can be several meV off.", "The polarisation is averaged over about 0.1 eV, and is negative since it favours the minority spin.", "The magnetic order is undecided, since the lowest states are too close to rank with confidence. One of them has opposed spins and no net moment, and the values are for another. DFT often gives a metal weak moments that the real one lacks, so this one's may not be real.", "This is the lowest state found from 17 collinear starts. The list's distances and energies, per Ni, are from rougher runs with fewer k-points, on the structure relaxed from parallel spins. With the two compared states relaxed and with the full k-points, the best other state lies 1.1 meV per Ni higher."]}}